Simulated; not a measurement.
{"formula": "K2CaH4", "space_group": "I4/mmm", "property": "relaxed structure and formation energy", "method": {"name": "r²SCAN", "program": "dft", "known_error": "On compounds other than oxides and halides in our tests, it missed measured formation enthalpies by 0.06 eV per atom and volumes by 1.6% on average. Its competing phases and elements may have used any of our builds. Put on one zero, their energies agreed within 0.13 meV per atom in nine of ten, but about one magnetic run in fifty ended in another state."}, "notes": ["A learned potential took the relaxation's first steps, and DFT finished it. No distortion of lower symmetry was looked for, except any that an order of spins or orbitals brings, so the crystal may be unstable against one.", "The hull is built from a list of measured and predicted phases of these elements, in the same method. Most of those were relaxed by a learned potential and then loosely by DFT, which in a few left the potential's cell as it was.", "The formation energy leaves out zero-point energy, which matters with so much hydrogen.", "A label such as H1 counts that element's sites, in the structure's order.", "The formation energy is relative to bcc K, fcc Ca and H₂ molecules.", "Our list of phases has no other structure of this formula, so none was compared.", "The gap in r²SCAN is typically 20 to 30% too narrow, by our tests."], "structure": {"cell": {"a": 4.4, "c": 14.154}, "sites": [["K", "4e", 0, 0, 0.3515], ["Ca", "2a", 0, 0, 0], ["H", "4c", 0, 0.5, 0], ["H", "4e", 0, 0, 0.1616]], "relaxed_in": "r²SCAN", "before_relaxation": {"source": "a calculated one, made by putting other elements into a structure from the Materials Project or the Crystallography Open Database and relaxing it with the learned potential PET-OMat", "space_group": "I4/mmm", "cell": {"a": 4.427, "c": 14.201}, "sites": [["K", "4e", 0, 0, 0.3506], ["Ca", "2a", 0, 0, 0], ["H", "4c", 0, 0.5, 0], ["H", "4e", 0, 0, 0.162]]}}, "values": {"formation_energy_eV_per_atom": -0.427, "energy_above_hull_meV_per_atom": 28, "cohesive_energy_eV_per_atom": 2.3, "band_gap_eV": 3.86, "gap_is_direct": false, "least_direct_gap_eV": 3.93, "density_g_per_cm3": 1.48, "volume_Å3_per_atom": 19.57, "magnetic_order": "none", "dimensions_of_bonding": 3, "is_polar": false, "nearest_neighbours_Å": {"Ca–H": 2.2, "K–H": 2.69}, "neighbours": {"K": "9 H (1 at 2.69, 4 at 3.04 and 4 at 3.12 Å)", "Ca": "6 H (4 at 2.20 and 2 at 2.29 Å) [CaH₆ octahedron]", "H1": "2 Ca at 2.20 Å (180° apart) and 4 K at 3.04 Å", "H2": "1 Ca at 2.29 Å and 5 K (1 at 2.69 and 4 at 3.12 Å)"}, "shortest_distances_of_other_pairs_Å": {"K–Ca": 3.76}, "lowest_mixture_of_other_formulas": [{"formula": "KH", "space_group": "Fm-3m", "share_of_atoms": 0.571, "formation_energy_eV_per_atom": -0.292, "structure_is_from": "the Materials Project"}, {"formula": "CaH2", "space_group": "Pnma", "share_of_atoms": 0.429, "formation_energy_eV_per_atom": -0.673, "structure_is_from": "the Materials Project"}], "energy_above_that_mixture_meV_per_atom": 28}, "notes_on_the_results": {"notes": ["Through its 6 H, Ca shares corners with 4 Ca (Ca–H–Ca 180°). That count leaves out K.", "The relaxed crystal is itself among the listed phases, one built by analogy.", "No moments survive from a start with parallel spins.", "The band gap is indirect, from a point near k = (0.3, 0.3, 0) to the zone-boundary point k = (0.5, 0.5, 0). The least direct gap lies at the zone-boundary point k = (0.5, 0.5, 0). Here k is in the reciprocal axes of the conventional cell."]}, "run_times": {"relaxation_and_ground_state": ["r²SCAN single point, 2 runs (7 atoms): 11 s (75 k-points, spin-polarised) and 13 s (288 k-points) on 4 vCPUs (Intel Xeon).", "r²SCAN relaxation (7 atoms, 75 k-points, 4 steps): 7 s on 4 vCPUs (Intel Xeon).", "r²SCAN single point with band energies, 2 runs (7 atoms, 75 k-points): 10 s (bands at 36 k-points) and 11 s (bands at 55 k-points) on 4 vCPUs (Intel Xeon).", "Together these used 3.5 vCPU-minutes."]}}